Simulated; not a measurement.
{"formula": "Mg3Rh5P2", "space_group": "P4/mbm", "property": "orbital make-up of the electronic states", "method": {"name": "r²SCAN, with Löwdin's projections of the states", "program": "our DFT code", "known_error": "In our tests on 61 crystals, our DFT code and VASP agreed within 0.05 eV on a centre and 1 point on a share nine times in ten, but another choice of orbitals often changes a share by 10 to 60% of itself, and typically moves a centre by 0.1 eV, or by 0.3 for an early metal's d and 0.7 for a metal's p."}, "notes": ["Our DFT code projects the states on free atoms' orbitals, made orthogonal by Löwdin's method, and our own script averages over energy, so counts and shares are approximate.", "A shell's centre is the mean energy of the middle 80% of its filled states, over all its element's atoms, and its marks are the means around their 10% and 90% points. Its count includes its share of the bonds, so a formally empty shell has one too.", "Energies are from the Fermi level, and states are counted down to −12 eV, or −17 for P 3p. A shell may have gaps between its marks, so its centre is a mean and needn't be a level. Weight in a distant band can pull a mark far out, and the centre too.", "Densities of states are of both spins, and are converged to about 5%, except beside narrow peaks and in dips. Those at the Fermi level are averaged over about 0.1 eV, so beside a steep edge they take in its tail.", "The rest of the states lies in shells that aren't named, such as most elements' outer s, or in no orbital, as between the atoms. Most metals' empty p shells aren't projected on, so their neighbours' counts and shares take in part of that weight."], "values": {"filled_shells": {"Rh 4d": {"electrons_per_atom": 8.5, "centre_eV": -3.01, "lower_mark_eV": -5.7, "upper_mark_eV": -1.3}, "P 3p": {"electrons_per_atom": 3.5, "centre_eV": -6.06, "lower_mark_eV": -7.6, "upper_mark_eV": -2.1}}, "states_at_the_fermi_level_per_eV_per_atom": 0.28, "mean_states_per_eV_per_atom_in_ranges_from_the_fermi_level": {"−1.5 to 0 eV": 0.47, "−0.3 to 0 eV": 0.27, "0 to 0.3 eV": 0.27, "0 to 1.5 eV": 0.39}, "shares_at_the_fermi_level_percent": {"Rh 4d": 57, "P 3p": 15, "the rest": 28}, "states_at_the_fermi_level_per_eV_per_atom_of_its_element": {"Rh 4d": 0.32, "P 3p": 0.21}}, "structure": {"cell": {"a": 9.486, "c": 3.281}, "sites": [["Mg", "2a", 0, 0, 0], ["Mg", "4g", 0.1728, 0.6728, 0], ["Rh", "2c", 0, 0.5, 0.5], ["Rh", "8j", 0.0729, 0.2151, 0.5], ["P", "4g", 0.3714, 0.8714, 0]], "relaxed_in": "r²SCAN", "starting_structure": "a calculated one from the Alexandria database"}, "ground_state": {"method": "r²SCAN", "program": "our DFT code", "energy_above_hull_meV_per_atom": 0, "magnetic_order": "none"}, "notes_on_the_results": {"notes": ["Within 1.5 eV of the Fermi level the density of states, per eV and atom and averaged over about 0.1 eV, is highest (1.11) at the lower end of that range. Within 1.5 eV of the Fermi level it is lowest (0.26) at −0.40 eV."]}, "run_times": {"this_property": ["Our DFT code, r²SCAN single point with density of states (20 atoms, 176 k-points, 980-point k-mesh for the density of states): 28 s on 16 vCPUs (AMD EPYC)."]}}